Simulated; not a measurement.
{"formula": "RbAg3Te2", "space_group": "C2/m", "property": "relaxed structure and formation energy", "method": {"name": "r²SCAN+rVV10", "program": "dft", "known_error": "On compounds with a large volume per atom in our tests, it missed measured formation enthalpies by 0.06 eV per atom and volumes by 1.7% on average. Its competing phases and elements may have used any of our builds. Put on one zero, their energies agreed within 0.13 meV per atom in nine of ten, but about one magnetic run in fifty ended in another state."}, "notes": ["A learned potential took the relaxation's first steps, and DFT finished it. No distortion of lower symmetry was looked for, except any that an order of spins or orbitals brings, so the crystal may be unstable against one.", "The values with spin–orbit coupling rest on a further run, with no atom moved. All the others leave it out.", "The hull is built from a list of measured and predicted phases of these elements, in the same method. Most of those were relaxed by a learned potential and then loosely by DFT, which in a few left the potential's cell as it was.", "In our tests the cohesive energies of 22 transition metals missed by 0.4 eV per atom on average, and a compound carries its elements' errors in proportion.", "A label such as Ag1 counts that element's sites, in the structure's order.", "The formation energy is relative to bcc Rb, fcc Ag and trigonal Te.", "Our list of phases has no other structure of this formula, so none was compared.", "r²SCAN+rVV10 puts Cu's and Ag's filled d levels too high, so such a compound's gap is typically 0.6 to 1.1 eV too narrow, and can close."], "caution": "Some of these results are doubtful; see the notes after them.", "structure": {"cell": {"a": 17.41, "b": 4.559, "c": 9.2, "beta": 112.73}, "sites": [["Rb", "4i", 0.1348, 0, 0.0473], ["Ag", "4i", 0.0613, 0, 0.4134], ["Ag", "4i", 0.3078, 0, 0.5408], ["Ag", "4i", 0.4144, 0, 0.3751], ["Te", "4i", 0.2019, 0, 0.7035], ["Te", "4i", 0.4781, 0, 0.7779]], "relaxed_in": "r²SCAN+rVV10", "before_relaxation": {"source": "a measured one from the Crystallography Open Database", "space_group": "C2/m", "cell": {"a": 17.546, "b": 4.617, "c": 9.165, "beta": 113.04}, "sites": [["Rb", "4i", 0.1347, 0, 0.0465], ["Ag", "4i", 0.0622, 0, 0.4078], ["Ag", "4i", 0.3075, 0, 0.542], ["Ag", "4i", 0.4122, 0, 0.3745], ["Te", "4i", 0.2018, 0, 0.7009], ["Te", "4i", 0.4796, 0, 0.7735]]}}, "values": {"formation_energy_eV_per_atom": -0.451, "energy_above_hull_meV_per_atom": 0, "cohesive_energy_eV_per_atom": 3.01, "band_gap_eV": 0.58, "gap_is_direct": false, "least_direct_gap_eV": 0.63, "density_g_per_cm3": 6.55, "volume_Å3_per_atom": 28.06, "magnetic_order": "none", "formation_energy_with_spin_orbit_eV_per_atom": -0.446, "band_gap_with_spin_orbit_eV": 0.51, "least_direct_gap_with_spin_orbit_eV": 0.51, "dimensions_of_bonding": 3, "is_polar": false, "nearest_neighbours_Å": {"Ag–Te": 2.74, "Rb–Te": 3.67}, "neighbours": {"Rb": "7 Te at 3.67 to 3.77 Å", "Ag1": "3 Te (2 at 2.80 and 1 at 2.84 Å) and 7 Ag at 2.92 to 3.34 Å", "Ag2": "4 Te (1 at 2.79, 1 at 2.93 and 2 at 3.16 Å) and 5 Ag (1 at 2.82, 2 at 2.94 and 2 at 3.13 Å) [AgTe₄ tetrahedron, uneven bonds, angles 92 to 121°]", "Ag3": "3 Te (1 at 2.74 and 2 at 2.95 Å) and 6 Ag (4 at 2.82 to 2.98 and 2 at 3.34 Å) [1 more Te at 3.43 Å]", "Te1": "6 Ag at 2.79 to 3.16 Å and 3 Rb (2 at 3.67 and 1 at 3.77 Å)", "Te2": "4 Ag (1 at 2.74, 2 at 2.80 and 1 at 2.93 Å) and 4 Rb (2 at 3.68 and 2 at 3.75 Å) [TeAg₄Rb₄ square antiprism]"}, "lowest_mixture_of_other_formulas": [{"formula": "RbAg5Te3", "space_group": "P4_2/mnm", "share_of_atoms": 0.75, "formation_energy_eV_per_atom": -0.328, "structure_is_by_analogy": true}, {"formula": "RbAgTe", "space_group": "P6_3/mmc", "share_of_atoms": 0.25, "formation_energy_eV_per_atom": -0.747, "structure_is_from": "OQMD"}], "energy_above_that_mixture_meV_per_atom": -19}, "measured": ["Measured at an unlisted temperature: a = 17.546 Å, b = 4.617 Å, c = 9.165 Å and β = 113.04° (Eanes et al., Journal of Chemical Crystallography, 2000; COD 1510038). The relaxed volume is 1.4% smaller. In the measured cell, the relaxed fractional coordinates put every atom within 0.06 Å of its measured place.", "Measured: volume 28.47 Å³/atom (diffraction)."], "notes_on_the_results": {"notes": ["With a gap as narrow as this crystal's, r²SCAN+rVV10 can put the wrong valley lowest, as it does in Ge.", "In a separate calculation of its elastic constants at 0 K, a strain lowered the structure's energy, so it came out mechanically unstable. These values are for it undistorted.", "Through its 3 Te, Ag1 shares edges with 2 Ag, and corners with 7 Ag (Ag–Te–Ag 61 to 109°). Through its 4 Te, Ag2 shares edges with 5 Ag, and corners with 8 Ag (Ag–Te–Ag 90 to 123°). Through its 3 Te, Ag3 shares an edge with 1 Ag, and corners with 11 Ag (Ag–Te–Ag 61 to 123°). That count leaves out Rb.", "The relaxed crystal is itself among the listed phases, one from the Materials Project, and the Materials Project or the COD lists a sample in its space group.", "No moments survive from a start with parallel spins.", "The band gap is indirect, from a point near k = (0.38, 0, −0.29) to Γ. At their nearest, the two edges' k-points lie 0.21 Å⁻¹ apart. The least direct gap lies at Γ. Here k is in the reciprocal axes of the conventional cell."]}, "run_times": {"relaxation_and_ground_state": ["r²SCAN+rVV10 single point, 4 runs (12 atoms): from 8 s (36 k-points) to 40 s (128 k-points) on 4 vCPUs, summing to 74 s.", "r²SCAN+rVV10 relaxation (12 atoms, 60 k-points, 5 steps): 9 s on 16 vCPUs (AMD EPYC).", "r²SCAN+rVV10 single point with band energies, 2 runs (12 atoms, 80 k-points): 12 s (bands at 16 k-points) and 18 s (bands at 113 k-points) on 16 vCPUs (AMD EPYC).", "r²SCAN+rVV10+SOC single point with band energies (12 atoms, 36 k-points, bands at 10 k-points): 19 s on 16 vCPUs (Intel Xeon).", "Together these used 20 vCPU-minutes."]}}